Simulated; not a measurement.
{"formula": "Ta3N5", "space_group": "Cmcm", "property": "a dopant's or impurity's charge states, levels and formation energy", "of": {"defect": "interstitial Ar"}, "series": ["Guests between the atoms in Ta3N5 (Cmcm)", "Ar between the atoms in different crystals"], "results": {"r²SCAN": {"method": {"name": "r²SCAN supercell at one k-point, searched from several starting structures in PBEsol, corrected for its size, and set against HSE06's band edges, with the energies of the states that are stable or nearly so from a larger supercell of 160 atoms", "program": "VASP 6.6.1 for the supercells and the alignment of the band edges, and our DFT code for the host's permittivities, gap in HSE06 and competing phases, with our own scripts for the search, the relaxations and the size correction", "known_error": "As it's run here, against 10 measured levels of interstitials (all in Si or Ge), this method was 0.08 eV off on average, or 7% of the gap (18% at worst), where guessing mid-gap is 27% off. Any that it didn't find in the gap (2) count as at its edge. That passed our mark. The tests of the method as it's run here weren't blind: the calculation, and our rules for which values count, were refined after results on those cases had been seen, though nothing was fitted to them. Formation energies were checked only for 8 interstitial 3d metals in Si, and were 0.43 eV (16%) from measured ones on average, and mostly too low.", "formation_energies": "They are VASP's, all lowered by 0.02 eV, which is our DFT code's difference from it on single points at a charge of 0, each with its own elements. That is because VASP's PAW files here are lighter."}, "values": {"host_band_gap_in_HSE06_eV": 2.27, "stable_charges": [0], "transition_levels": [], "formation_energy_with_fermi_level_at_valence_band_top_eV": {"0": 3.69}, "formation_energy_with_fermi_level_in_mid_gap_eV": 3.69, "growth_for_these_energies": {"favours_the_defect": "most", "chemical_potentials_from_elements_at_0_K_eV": {"Ar": 0.0}, "in_equilibrium_with": ["elemental Ar"]}}, "bader_charges": {"method": "Bader's partition of r²SCAN's density in our DFT code, on VASP's structures and spins, in units of e. They are usually much smaller than formal charges.", "by_the_cell's_charge": {"0": {"guest": -0.09, "nearest_neighbours": [{"element": "Ta", "count": 7, "mean_charge": 2.7, "in_the_perfect_crystal": 2.71}, {"element": "N", "count": 9, "mean_charge": -1.61, "in_the_perfect_crystal": -1.62}]}}}, "second_code": {"method": "Our DFT code repeated the stable states in r²SCAN as single points on VASP's structures and spins, with its own PAW files and its own energies of the elements. It then searched each for a lower electronic state, with the spin free and the atoms held. The structures, the band edges, any change in a larger supercell and any hydrogen-like estimate are taken from the first calculation, so those aren't checked.", "formation_energy_from_the_elements_in_mid_gap": {"VASP_eV": 3.71, "dft_eV": 3.69, "difference_as_percent": -0.6}, "search_by_charge": {"0": "It found no state more than 0.05 eV lower."}}}, "HSE06": {"method": {"name": "HSE06 supercell at one k-point, with the atoms relaxed from where r²SCAN left them after a search in PBEsol, and corrected for its size, with r²SCAN's changes of energy in a larger supercell of 160 atoms", "program": "Our DFT code, after the semilocal runs in VASP 6.6.1, with our own scripts for the search, the relaxations and the size correction", "known_error": "As it's run here, against 9 measured levels of interstitials (all in Si or Ge), this method was 0.13 eV off on average, or 12% of the gap (28% at worst), where guessing mid-gap is 26% off. Any that it didn't find in the gap (2) count as at its edge. That missed our pass mark, since it lacked over a fifth of the levels. It gave no value for 1 more. The tests of the method as it's run here weren't blind: the calculation, and our rules for which values count, were refined after results on those cases had been seen, though nothing was fitted to them."}, "values": {"host_band_gap_eV": 2.27, "stable_charges": [0], "transition_levels": []}}, "DD-RSH-CAM": {"method": {"name": "DD-RSH-CAM supercell at one k-point, with the atoms relaxed from where r²SCAN left them after a search in PBEsol, and corrected for its size, with r²SCAN's changes of energy in a larger supercell of 160 atoms", "program": "Our DFT code, after the semilocal runs in VASP 6.6.1, with our own scripts for the search, the relaxations and the size correction", "known_error": "As it's run here, against 9 measured levels of interstitials (all in Si or Ge), this method was 0.23 eV off on average, or 20% of the gap (54% at worst), and mostly too high, where guessing mid-gap is 26% off. Any that it didn't find in the gap (2) count as at its edge. That missed our pass mark, since it lacked over a fifth of the levels. It gave no value for 1 more. The tests of the method as it's run here weren't blind: the calculation, and our rules for which values count, were refined after results on those cases had been seen, though nothing was fitted to them."}, "values": {"host_band_gap_eV": 2.31, "stable_charges": [0], "transition_levels": []}}}, "agreement": "The functionals r²SCAN, HSE06 and DD-RSH-CAM agree that this defect stays neutral, with no donor or acceptor level. These results aren't independent: the hybrids start from r²SCAN's structures and spins, or from each other's, and try no other charge, and r²SCAN takes HSE06's band edges.", "formation_energy_from_the_elements_in_mid_gap": {"about": "The guest comes from its element at 0 K, and any atom that it replaces returns to its own, so no compound limits their chemical potentials. The Fermi level is in the middle of HSE06's gap, and each method has its own lowest charge there. The elements have r²SCAN's structures and magnetic orders in each method, but for weak moments and moves worth under 0.05 eV, and any change that r²SCAN found in a larger supercell is added in each. Unless it's noted otherwise, the r²SCAN and rev-vdW-DF2 values are VASP's, shifted by our DFT code's difference from it on single points in r²SCAN. The HSE06 value comes from the same code and supercells as its levels, with no dispersion forces. The rev-vdW-DF2 value comes from single points in VASP on r²SCAN's structures and spins, at each charge within 0.5 eV of the lowest in r²SCAN. HSE06's and rev-vdW-DF2's formation energies haven't been checked against measurements.", "r²SCAN": {"program": "VASP, shifted towards our DFT code", "charge": 0, "energy_eV": 3.69}, "HSE06": {"program": "our DFT code", "charge": 0, "energy_eV": 3.9, "by_charge_with_fermi_level_at_valence_band_top_eV": {"0": 3.9}}, "rev-vdW-DF2": {"program": "VASP, shifted towards our DFT code", "charge": 0, "energy_eV": 3.24}, "agreement": {"on_the_sign": "they agree", "spread_eV": 0.66, "spread_as_percent_of_the_mean_size": 18}}, "explaining_quantities": {"about": "These are for the first supercell, and the charges that came out stable, except those whose energy is only an estimate. Each functional relaxes from the last one's structure, and stops once it's predicted to gain under 8 meV more (16 in r²SCAN, after its first step), so distances may be a few hundredths of an Å off its own minimum, or still the last one's. One k-point can split bonds that should be equal, by as much as 6% for a soft centre in a narrow gap, and so a splitting of that size doesn't show a real distortion. A guest's move off its site may be false too. Orbitals are Kohn–Sham ones at the supercell's one k-point, which misses the band edges, and count from that functional's own valence-band top with no correction for the cell's charge, so they aren't transition levels. The nearest atoms needn't all be bonded.", "host_band_edges_on_r²SCAN's_structure_with_the_mean_potentials_aligned": {"r²SCAN": {"valence_band_top_eV": 0.0, "conduction_band_bottom_eV": 1.58}, "HSE06": {"valence_band_top_eV": -0.42, "conduction_band_bottom_eV": 1.85}}, "host_static_permittivity_in_r²SCAN_principal_values": [33.6, 38.1, 57.0], "r²SCAN": {"moments_and_shares": "within VASP's atomic spheres", "by_charge": {"0": {"no_atom_moved_in_this_functional": true, "nearest_atoms_Å": {"N": [2.63, 2.62, 2.63, 2.63, 2.72, 2.75, 2.77, 3.14], "Ta": [2.82, 2.83, 3.13, 3.14]}, "largest_move_of_a_host_atom_Å": 0.26, "the_cell's_moment_μB": 0, "highest_filled_orbital": {"eV": -0.24, "percent_on_the_guest": 0}, "lowest_empty_orbital": {"eV": 2.05, "percent_on_the_guest": 0}}}}, "HSE06": {"moments_and_shares": "Hirshfeld's and Voronoi's, in our DFT code", "by_charge": {"0": {"nearest_atoms_Å": {"N": [2.63, 2.63, 2.63, 2.63, 2.74, 2.74, 2.75, 3.13], "Ta": [2.85, 2.85, 3.13, 3.13]}, "largest_move_of_a_host_atom_Å": 0.25, "the_cell's_moment_μB": 0, "highest_filled_orbital": {"eV": -0.26, "percent_on_the_guest": 0}, "lowest_empty_orbital": {"eV": 2.77, "percent_on_the_guest": 0}}}}, "DD-RSH-CAM": {"moments_and_shares": "Hirshfeld's and Voronoi's, in our DFT code", "by_charge": {"0": {"nearest_atoms_Å": {"N": [2.63, 2.63, 2.63, 2.63, 2.74, 2.74, 2.75, 3.13], "Ta": [2.84, 2.85, 3.13, 3.13]}, "largest_move_of_a_host_atom_Å": 0.25, "the_cell's_moment_μB": 0, "highest_filled_orbital": {"eV": -0.27, "percent_on_the_guest": 0}, "lowest_empty_orbital": {"eV": 2.81, "percent_on_the_guest": 0}}}}}, "structure": {"host": {"relaxed_in": "r²SCAN", "relaxed_by": "our DFT code", "cell": {"a": 3.872, "b": 10.262, "c": 10.298}, "sites": [["Ta", "4c", 0, 0.1966, 0.25], ["Ta", "8f", 0, 0.1334, 0.56], ["N", "4c", 0, 0.763, 0.25], ["N", "8f", 0, 0.047, 0.1187], ["N", "8f", 0, 0.3079, 0.0741]], "starting_structure": "a measured one from the Crystallography Open Database"}, "defect_in_r²SCAN": {"supercell_vectors_Å": [[0.0, -10.262, 0.0], [0.0, 0.0, 10.298], [-9.681, -5.131, 0.0]], "the_16_nearest_atoms_from_the_guest_by_charge_Å": {"0": [["N", 2.17, 0.43, -1.41], ["N", -2.19, 0.42, 1.39], ["N", -2.18, 0.43, -1.41], ["N", 2.19, 0.43, 1.39], ["N", 0.0, 2.71, -0.01], ["N", -0.01, -2.05, 1.84], ["N", 0.0, -2.05, -1.86], ["Ta", 2.01, 1.98, -0.01], ["Ta", -2.03, 1.96, -0.01], ["Ta", 1.96, -1.44, 1.98], ["N", 1.92, -2.48, -0.01], ["Ta", -1.96, -1.44, 1.98], ["Ta", 1.96, -1.44, -1.99], ["Ta", -1.96, -1.45, -2.0], ["N", -1.94, -2.49, -0.01], ["Ta", -0.02, -3.2, -0.01]]}}}, "notes": {"on all the methods": ["Charges from +2 to −2 were calculated, in a supercell of 80 atoms whose images lie 10.3 Å apart. There, at one mean-value k-point, away from Γ, VASP relaxed 45 defect structures with PBEsol, and then, with r²SCAN, the best at each charge that the defect held. A relaxation stops, often at its first step in the second functional, once it is predicted to gain under 4 meV more in the first or 8 meV in the second (16 after its first step), and that gain is counted. One that runs out of steps may have up to 50 meV left. The size correction (after Kumagai and Oba) uses a static permittivity of 34 to 57 by axis. Of the structures in PBEsol, 24 began from random places, at a charge of 0, and two of these came to no usable end. An earlier best structure at each such charge was also relaxed further in PBEsol, towards a tolerance of 0.2 meV. Where PBEsol left other forms near the best there, the lowest few were relaxed in r²SCAN too. That stage found no clearly lower state that is counted.", "Only its likeliest places and some random ones were calculated, so a lower one may have been missed.", "A guest that takes a host atom's site, and leaves that atom between the others, can count as this defect too, but the search often misses such forms. The values aren't compared with those of the two as separate defects, which may cost less.", "Only the nearest neighbours are listed, so longer bonds may be left out.", "Every value leaves out spin–orbit coupling, which in r²SCAN hardly changes the host's gap.", "The host was relaxed with its symmetry kept. On a coarser k-mesh that both codes took, VASP's gap with the supercell's PAW files differs from our DFT code's in HSE06 by −0.074 eV (−3.2%), and in DD-RSH-CAM by −0.147 eV (−6.4%). The conduction-band bottom is set by our DFT code's gap, so depths below it from VASP's cells would change by as much against VASP's own.", "DD-RSH-CAM's share of exact exchange comes from the electronic permittivity in r²SCAN, and wasn't made self-consistent. Fitted to the screening in the random-phase approximation on r²SCAN's bands, its inverse range is 1.43 Å⁻¹.", "The search can still miss a lower structure. In 91 settled defects of a random sample, twelve further random starting structures at each charge that they held lowered the least energy at some Fermi level by over 0.1 eV in 11, in r²SCAN's first supercell. The median of those falls was 0.4 eV (17% of the gap), and the largest 1.9 eV. Counting unstable charges too, 27 of 424 states fell by over 0.1 eV. This record's search had one more round than was tested there, and how often that still misses a structure wasn't measured.", "To scale any error here, 0.1 eV is 4.4% of this crystal's gap in HSE06. The tests and other runs of ours that the methods' notes cite mostly used earlier builds of the programs."], "on r²SCAN": ["Aligned by the mean electrostatic potential, HSE06's valence-band top lies 0.42 eV below r²SCAN's, and its conduction-band bottom 0.26 eV above r²SCAN's, whose gap is 1.58 eV with the supercell's settings. Unless it is said below, a deep level stays put while those edges move, so its depth changes by that edge's shift.", "With r²SCAN, VASP also relaxed the states that are stable or nearly so in a larger supercell, of 160 atoms whose images lie 12.9 Å apart, and corrected them likewise. That changed their energies by −0.04 eV at 0. The results include those changes, while the structures are the first cell's. Any other charge takes the change of the nearest one that was repeated. Counting from the valence-band top, the first cell alone gave no level in the gap.", "The defect is neutral at every Fermi level, with no level in the gap.", "At a charge of 0, it has 9 N at 2.62 to 3.15 Å and 7 Ta at 2.82 to 3.20 Å.", "The chemical potentials rest on energies at 0 K in r²SCAN, by our DFT code, of the elements, the host and any competing phases, each relaxed within its symmetry and searched for lower magnetic states in small cells. Those phases were picked from lists of known and predicted crystals by earlier calculations and learned potentials' estimates, so one may have been missed. Unmeasured cells that seem to be only the host with a little of the guest weren't counted."], "on HSE06": ["Our DFT code then relaxed the perfect cell and one of the defect's structures in HSE06, on the same lattice. The perfect cell's atoms moved by up to 0.01 Å, which gained 0.03 eV, and the defect's structures were given the same moves beforehand. The valence-band top and the gap of 2.27 eV are HSE06's by our DFT code for the crystal's own cell, whose atoms were relaxed likewise, but on a k-mesh and with its symmetry kept. That hardly changed the gap.", "At each structure's end our DFT code searched for a lower electronic state, with the net spin free. The atoms were held in that search, so it can miss a state that is lower only once they have moved. For the states that count it found none more than 0.03 eV lower.", "With r²SCAN, VASP also relaxed the states that are stable or nearly so in a larger supercell, of 160 atoms whose images lie 12.9 Å apart, and corrected them likewise. That changed their energies by −0.04 eV at 0. HSE06 wasn't run in that cell, and its energies at those charges are given the same changes. Any other charge takes the change of the nearest one that was repeated.", "The defect is neutral at every Fermi level, with no level found in the gap. No positive state was found to be stable in the gap. No negative state was found to be stable in the gap.", "Counting from the valence-band top, the study from r²SCAN's energies, in the same gap, has no level in the gap.", "At a charge of 0, it has 9 N at 2.63 to 3.13 Å and 7 Ta at 2.85 to 3.18 Å.", "The defect's own relaxation in HSE06 gained 0.01 eV at 0."], "on DD-RSH-CAM": ["Our DFT code then relaxed the perfect cell and one of the defect's structures in DD-RSH-CAM, on the same lattice. The perfect cell's atoms moved by up to 0.01 Å, which gained 0.04 eV, and the defect's structures were given the same moves beforehand. The valence-band top and the gap of 2.31 eV are DD-RSH-CAM's by our DFT code for the crystal's own cell, whose atoms were relaxed likewise, but on a k-mesh and with its symmetry kept. That widened the gap by 0.01 eV. DD-RSH-CAM's share of exact exchange falls from 100% at short range to 11% at long range, which is the inverse of the crystal's electronic permittivity, and is half way between at 0.3 Å. Where a band edge is made of d levels whose shell isn't full, DD-RSH-CAM's gap can be far too wide: by 1 to 3 eV in the monoxides from MnO to NiO (Liu et al., 2020, J. Phys.: Condens. Matter 32, 015502). In our tests it is 0.7 eV too wide in TiO₂, whose shell is empty, and in LiCoO₂, whose cobalt has no moment, it is 6.5 eV where HSE06 gives 4.2.", "At each structure's end our DFT code searched for a lower electronic state, with the net spin free. The atoms were held in that search, so it can miss a state that is lower only once they have moved. For the states that count it found none more than 0.03 eV lower.", "With r²SCAN, VASP also relaxed the states that are stable or nearly so in a larger supercell, of 160 atoms whose images lie 12.9 Å apart, and corrected them likewise. That changed their energies by −0.04 eV at 0. DD-RSH-CAM wasn't run in that cell, and its energies at those charges are given the same changes. Any other charge takes the change of the nearest one that was repeated.", "The defect is neutral at every Fermi level, with no level found in the gap. No positive state was found to be stable in the gap. No negative state was found to be stable in the gap.", "Counting from the valence-band top, the study from r²SCAN's energies, in HSE06's gap of 2.3 eV, has no level in the gap.", "At a charge of 0, it has 9 N at 2.63 to 3.13 Å and 7 Ta at 2.84 to 3.18 Å.", "The defect's own relaxation in DD-RSH-CAM gained 0.01 eV at 0."]}, "run_times": ["HSE06 single point, with a search for lower states, in our DFT code (80 atoms): 618 s on 8 vCPUs (AMD EPYC).", "HSE06 relaxation, with a search for lower states, in our DFT code, 2 runs (80 to 81 atoms): 414 to 908 s each on 8 vCPUs (AMD EPYC).", "HSE06 band edges of the host in our DFT code (16 atoms): 33 s on 16 vCPUs (AMD EPYC).", "HSE06 relaxation of the host's own cell in our DFT code (16 atoms): 104 s on 8 vCPUs (AMD EPYC).", "HSE06 band edges of the host in our DFT code (16 atoms): 78 s on 8 vCPUs (AMD EPYC).", "DD-RSH-CAM single point, with a search for lower states, in our DFT code (80 atoms): 937 s on 8 vCPUs (AMD EPYC).", "DD-RSH-CAM relaxation, with a search for lower states, in our DFT code, 2 runs (80 to 81 atoms): 778 to 1,852 s each on 8 vCPUs (AMD EPYC, Intel Xeon).", "DD-RSH-CAM band edges of the host in our DFT code (16 atoms): 43 s on 16 vCPUs (AMD EPYC).", "DD-RSH-CAM relaxation of the host's own cell in our DFT code (16 atoms): 138 s on 8 vCPUs (AMD EPYC).", "DD-RSH-CAM band edges of the host in our DFT code (16 atoms): 245 s on 8 vCPUs (Intel Xeon).", "HSE06 single point of a reference in our DFT code (1 atoms): 11 s on 8 vCPUs (AMD EPYC).", "r²SCAN single point, with a search for lower states, in our DFT code, 2 runs (80 to 81 atoms): 58 to 211 s each on 8 vCPUs (AMD EPYC, Intel Xeon).", "r²SCAN single point of a reference in our DFT code (1 atoms): 6 s on 8 vCPUs (AMD EPYC)."]}